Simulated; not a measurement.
{"material": "amorphous SiO₂/largely crystalline HfO₂ with an oxide layer of 75% Sm and 25% Ga", "family": "dipole layers between amorphous silica and largely crystalline hafnia", "design": {"dopant": "Sm", "codopant": "Ga", "share": 25}, "added_cations_1e14_per_cm2": {"Ga": 1.81, "Sm": 5.44}, "method": "Learned potentials made this structure. NEP89 quenched the two films, and PET-MAD relaxed them, and then, with every mass set to 25 u, melted the middle of the stack at 5000 K, held it at 3200 K for 4.5 ps, cooled it to 1400 K in 9 ps and then to 100 K, and relaxed it. r²SCAN in our DFT code at 500 eV (PAW, Γ point, dipole correction) then relaxed it for up to 12 steps, towards 0.12 eV/Å. Atoms tagged 0 stayed where the potentials put them, and those tagged 2 moved as one body. The undoped stacks' and crystalline oxides' values were calculated beforehand in our DFT code, with the same PAW files. A threshold shift is the vacuum step of a blank, which is the same stack with a layer of HfO₂, less this stack's. The learned potential is poor for open 4f shells, so it melted Y in place of Sm, and only the DFT relaxation tells the two apart. There Sm is trivalent, with its 4f electrons held in the core, so their levels are left out of the gap.", "check_against_measurements": "This method missed its check: for six elements, differences between mean shifts were 0.32 V off, where 0.25 was allowed and predicting no change gives 0.44. That supports a large change's direction, and not its size. The other quantities are unchecked. No measured shift was compared for Ga. No measured shift was compared for Sm.", "limits": "There is no silicon channel, gate metal or fixed charge, and the layer was put at the interface by hand. The potentials have no explicit long-range electrostatics. PET-MAD's energies favour large dipoles more than r²SCAN's do, so it probably exaggerates differences between layers. The slab's free faces can set its gap. The melt's height is fixed by an assumed volume for each oxide, which the added thickness mostly repeats.", "note": "This is one small glass. Its step scatters from glass to glass by 0.6 to 1.2 V, depending on the layer, so only the mean of many is a prediction. A state's shares are as our DFT code divides it among the atoms, and another division would give other shares.", "caution": "Some of these results are doubtful; see the notes after them.", "zero_of_the_shifts": "The blank only adds HfO₂ to HfO₂, which should shift nothing, yet its vacuum step lies 0.26 ± 0.05 V from that of the stack with no layer, for an unknown cause. So the zero of these shifts is unsure by about that much, and those from the blank were mostly more negative than the measured ones.", "threshold_shift_of_all_cells_V": {"mean": -0.354, "standard_error": 0.072, "cells": 126, "mean_from_the_stack_with_no_layer": -0.102}, "r2SCAN": {"vacuum_step_hafnia_less_silica_eV": -0.599, "slab_gap_eV": 4.317, "highest_filled_state_shares": {"O": 0.94, "Si": 0.0, "Hf": 0.05, "Sm": 0.0, "Ga": 0.0}, "lowest_empty_state_shares": {"O": 0.39, "Si": 0.0, "Hf": 0.61, "Sm": 0.0, "Ga": 0.0}, "threshold_shift_V": -0.985, "largest_force_left_eV_per_angstrom": 0.11, "dopants": {"Ga": {"effective_coordination_number": 3.87, "oxygen_bond_angstrom": 1.86, "share_of_its_oxygens_on_Si": 0.14, "share_of_its_oxygens_on_Hf": 0.57}, "Sm": {"effective_coordination_number": 5.29, "oxygen_bond_angstrom": 2.325, "share_of_its_oxygens_on_Si": 0.39, "share_of_its_oxygens_on_Hf": 0.57}}, "Si_O_Si_bridges": 42, "oxygens_on_one_Si": 12, "O_O_bonds": 0}, "structure_from_the_learned_potentials": {"cell_angstrom": [10.5, 10.5, 29.0], "elements": "O O Si O O O O Si O O O Si O O O Si O Si Si O O O O O O O Si O Si Si O O O Si O O Si O Si O Si O O O O Si O O Si O Si O O O O Si O O Si O O Si Si O O Si Si O Si Si O O O Hf O Hf O Hf Hf Hf Hf Hf O O O O O Hf O O O O O O O Hf O Hf O Hf O Hf O O Hf O Hf O Hf O O O Hf O O O O Hf O O O O O Hf O Hf Hf O O O Hf O Hf O O O O Hf O Hf O O O O O O O O O Sm O Sm O O Sm Sm O Sm Ga O Ga O Sm O", "tags": "01110110011110011111010011011001010100000110011000001100011110110000110111122212122222121112121122212221112212111122212212121121121111112222212111111111111111111111", "positions_angstrom": [[8.967, 6.445, 8.254], [7.79, 7.577, 16.322], [1.819, 3.21, 11.774], [5.038, 6.888, 9.702], [9.405, 0.626, 8.14], [8.558, 2.504, 11.534], [9.34, 4.834, 10.424], [9.169, 3.607, 6.385], [5.308, 5.463, 5.426], [5.846, 7.086, 12.111], [6.116, 3.307, 13.647], [7.386, 4.051, 14.328], [5.749, 9.326, 10.481], [7.286, 8.563, 8.017], [1.901, 3.538, 7.667], [0.471, 0.439, 12.14], [8.18, 0.111, 10.538], [2.011, 4.32, 9.056], [9.487, 10.411, 9.598], [2.872, 9.457, 9.836], [4.008, 9.13, 7.506], [3.621, 4.759, 9.337], [6.119, 5.39, 7.858], [0.86, 5.498, 8.927], [4.042, 0.243, 11.682], [9.855, 0.125, 13.226], [3.455, 10.267, 8.502], [5.12, 7.651, 14.573], [3.008, 9.503, 11.484], [6.698, 5.622, 6.307], [3.082, 10.198, 5.344], [0.174, 0.466, 10.53], [2.336, 0.606, 7.678], [7.596, 1.198, 11.597], [7.866, 4.524, 5.96], [1.042, 1.934, 12.536], [9.377, 0.523, 6.513], [7.292, 7.122, 5.951], [1.704, 3.716, 6.064], [3.676, 7.601, 5.211], [1.979, 0.696, 6.083], [1.644, 9.822, 12.25], [7.937, 2.818, 15.27], [3.804, 6.419, 7.391], [4.608, 0.813, 9.024], [3.062, 5.248, 14.747], [6.147, 1.588, 10.913], [8.884, 2.026, 6.06], [8.414, 7.812, 8.928], [9.402, 3.874, 7.97], [4.685, 5.792, 8.582], [0.396, 0.261, 5.935], [1.583, 3.243, 10.16], [1.126, 4.48, 12.437], [2.661, 4.949, 5.501], [9.754, 5.168, 8.875], [0.123, 4.007, 5.702], [6.828, 4.47, 10.957], [4.578, 7.242, 13.125], [3.97, 5.679, 13.304], [7.612, 7.455, 10.286], [7.172, 8.71, 6.383], [8.291, 4.126, 11.438], [3.366, 2.936, 12.003], [8.358, 9.813, 6.014], [4.127, 9.036, 5.89], [3.829, 6.07, 5.808], [2.122, 2.226, 5.507], [6.066, 7.736, 10.628], [5.168, 0.369, 10.515], [5.762, 9.239, 5.717], [9.63, 8.817, 9.27], [8.851, 5.403, 18.051], [6.585, 1.281, 14.846], [1.558, 9.864, 15.324], [3.905, 9.614, 22.254], [0.403, 5.733, 23.734], [2.152, 1.778, 23.358], [0.339, 8.802, 18.369], [7.4, 4.37, 22.265], [5.624, 6.196, 19.695], [2.153, 7.03, 23.363], [9.143, 5.78, 21.783], [7.405, 8.178, 23.789], [9.14, 0.53, 21.771], [0.402, 8.176, 23.785], [3.979, 9.936, 20.12], [0.402, 4.367, 22.26], [9.57, 10.363, 17.794], [3.781, 7.18, 19.567], [7.49, 10.435, 19.742], [5.655, 8.5, 21.974], [5.53, 10.141, 18.001], [2.152, 5.779, 21.779], [10.104, 4.93, 15.876], [7.45, 9.171, 17.657], [7.4, 2.925, 23.787], [7.402, 9.616, 22.255], [9.149, 3.254, 21.971], [9.12, 6.375, 19.789], [9.152, 8.5, 21.971], [0.401, 9.615, 22.256], [7.397, 0.483, 23.729], [0.33, 4.764, 20.158], [5.749, 6.564, 16.163], [0.346, 9.96, 20.131], [9.148, 1.779, 23.357], [5.651, 3.253, 21.973], [2.242, 0.849, 19.558], [5.654, 5.782, 21.781], [5.832, 5.113, 17.937], [4.741, 1.311, 15.376], [7.466, 3.822, 18.311], [5.848, 7.687, 17.959], [3.904, 0.48, 23.728], [2.154, 3.25, 21.968], [0.403, 2.923, 23.78], [9.382, 0.882, 19.595], [5.65, 0.53, 21.769], [3.903, 8.175, 23.785], [7.366, 4.501, 20.126], [2.153, 8.5, 21.971], [7.284, 7.089, 20.21], [5.654, 7.029, 23.367], [6.054, 2.399, 18.429], [4.023, 8.75, 18.326], [5.65, 1.776, 23.358], [8.928, 8.112, 18.673], [3.967, 4.698, 20.091], [0.394, 0.483, 23.727], [5.559, 0.823, 19.63], [7.582, 10.414, 15.997], [2.086, 5.759, 19.699], [7.044, 5.313, 15.248], [0.191, 7.821, 16.548], [8.914, 2.482, 18.416], [7.399, 5.733, 23.745], [9.151, 7.03, 23.367], [3.899, 2.922, 23.787], [3.903, 4.367, 22.262], [2.15, 0.528, 21.775], [0.614, 1.976, 19.55], [3.902, 5.732, 23.736], [2.123, 4.716, 18.042], [8.499, 4.473, 13.12], [3.385, 7.901, 16.704], [7.168, 0.665, 13.058], [2.0, 6.464, 14.748], [0.645, 7.209, 19.529], [5.013, 4.143, 11.966], [4.216, 5.235, 15.9], [0.455, 3.325, 17.639], [2.177, 9.762, 18.246], [3.548, 8.181, 12.283], [9.918, 0.081, 15.386], [2.592, 1.424, 15.441], [2.44, 1.982, 17.561], [4.012, 3.53, 18.119], [1.9, 8.056, 15.637], [0.347, 2.022, 15.657], [9.296, 6.449, 16.466], [2.388, 3.765, 14.808], [0.132, 3.768, 14.186], [3.869, 1.974, 19.772]]}, "structure_after_r2SCAN": {"cell_angstrom": [10.5, 10.5, 29.0], "elements": "O O Si O O O O Si O O O Si O O O Si O Si Si O O O O O O O Si O Si Si O O O Si O O Si O Si O Si O O O O Si O O Si O Si O O O O Si O O Si O O Si Si O O Si Si O Si Si O O O Hf O Hf O Hf Hf Hf Hf Hf O O O O O Hf O O O O O O O Hf O Hf O Hf O Hf O O Hf O Hf O Hf O O O Hf O O O O Hf O O O O O Hf O Hf Hf O O O Hf O Hf O O O O Hf O Hf O O O O O O O O O Sm O Sm O O Sm Sm O Sm Ga O Ga O Sm O", "tags": "01110110011110011111010011011001010100000110011000001100011110110000110111122212122222121112121122212221112212111122212212121121121111112222212111111111111111111111", "positions_angstrom": [[8.967, 6.445, 8.254], [7.78, 8.434, 16.176], [1.89, 3.313, 11.816], [5.014, 6.906, 9.698], [9.405, 0.626, 8.14], [8.496, 2.735, 11.538], [9.283, 4.929, 10.4], [9.169, 3.607, 6.385], [5.308, 5.463, 5.426], [5.811, 7.207, 12.08], [6.003, 3.915, 13.593], [7.252, 4.758, 14.197], [5.777, 9.381, 10.448], [7.286, 8.563, 8.017], [1.901, 3.538, 7.667], [0.433, 0.638, 12.045], [8.226, 0.24, 10.624], [2.024, 4.319, 9.056], [9.472, 10.467, 9.62], [2.785, 9.529, 9.795], [4.008, 9.13, 7.506], [3.627, 4.783, 9.345], [6.119, 5.39, 7.858], [0.86, 5.498, 8.927], [4.033, 0.38, 11.601], [9.708, 0.337, 12.993], [3.455, 10.267, 8.502], [5.099, 8.371, 14.345], [2.941, 9.694, 11.412], [6.698, 5.622, 6.307], [3.082, 10.198, 5.344], [0.214, 0.596, 10.422], [2.336, 0.606, 7.678], [7.625, 1.368, 11.66], [7.866, 4.524, 5.96], [0.94, 2.148, 12.465], [9.377, 0.523, 6.513], [7.292, 7.122, 5.951], [1.704, 3.716, 6.064], [3.676, 7.601, 5.211], [1.979, 0.696, 6.083], [1.62, 10.046, 12.223], [7.836, 3.646, 15.255], [3.804, 6.419, 7.391], [4.608, 0.813, 9.024], [3.007, 6.095, 14.814], [6.197, 1.624, 10.878], [8.884, 2.026, 6.06], [8.414, 7.812, 8.928], [9.402, 3.874, 7.97], [4.685, 5.792, 8.582], [0.396, 0.261, 5.935], [1.836, 3.197, 10.186], [1.353, 4.762, 12.187], [2.661, 4.949, 5.501], [9.754, 5.168, 8.875], [0.123, 4.007, 5.702], [6.659, 4.568, 10.795], [4.567, 7.639, 13.048], [3.922, 6.151, 13.376], [7.592, 7.441, 10.267], [7.172, 8.71, 6.383], [8.115, 4.312, 11.34], [3.336, 3.033, 12.482], [8.358, 9.813, 6.014], [4.127, 9.036, 5.89], [3.829, 6.07, 5.808], [2.122, 2.226, 5.507], [6.06, 7.794, 10.582], [5.218, 0.43, 10.492], [5.762, 9.239, 5.717], [9.584, 8.855, 9.326], [9.044, 6.378, 17.83], [6.548, 2.045, 14.866], [1.587, 10.762, 15.02], [4.007, 10.752, 22.044], [0.506, 6.87, 23.524], [2.254, 2.915, 23.147], [0.455, 9.865, 18.157], [7.503, 5.508, 22.054], [5.704, 7.241, 19.472], [2.256, 8.167, 23.152], [9.246, 6.918, 21.572], [7.508, 9.315, 23.579], [9.243, 1.667, 21.561], [0.505, 9.313, 23.575], [4.026, 11.002, 19.921], [0.505, 5.504, 22.049], [9.718, 11.415, 17.63], [3.849, 8.24, 19.379], [7.577, 11.407, 19.608], [5.758, 9.637, 21.763], [5.601, 11.12, 17.89], [2.254, 6.917, 21.569], [10.038, 5.99, 15.5], [7.437, 10.04, 17.641], [7.503, 4.062, 23.576], [7.505, 10.754, 22.044], [9.252, 4.391, 21.76], [9.261, 7.396, 19.56], [9.254, 9.637, 21.76], [0.504, 10.752, 22.046], [7.5, 1.62, 23.518], [0.418, 5.859, 19.968], [5.842, 7.459, 15.991], [0.46, 11.001, 19.922], [9.251, 2.917, 23.146], [5.754, 4.391, 21.763], [2.316, 1.923, 19.316], [5.757, 6.919, 21.57], [6.0, 6.138, 17.713], [4.764, 2.134, 15.5], [7.583, 4.848, 18.136], [5.825, 8.672, 17.722], [4.007, 1.618, 23.517], [2.257, 4.388, 21.757], [0.505, 4.061, 23.57], [9.475, 1.914, 19.395], [5.752, 1.668, 21.559], [4.006, 9.312, 23.574], [7.494, 5.599, 19.921], [2.256, 9.638, 21.76], [7.369, 8.179, 19.859], [5.757, 8.166, 23.157], [6.195, 3.423, 18.278], [4.048, 9.792, 18.127], [5.753, 2.913, 23.147], [9.077, 9.114, 18.44], [4.081, 5.767, 19.866], [0.497, 1.62, 23.517], [5.634, 1.867, 19.45], [7.572, 11.238, 16.009], [2.198, 6.812, 19.488], [6.942, 6.131, 14.934], [0.194, 8.882, 16.292], [8.983, 3.494, 18.248], [7.502, 6.871, 23.534], [9.254, 8.168, 23.156], [4.002, 4.06, 23.576], [4.005, 5.504, 22.051], [2.252, 1.665, 21.564], [0.683, 3.033, 19.398], [4.005, 6.87, 23.526], [2.175, 5.786, 17.831], [8.325, 4.943, 12.905], [3.39, 8.908, 16.517], [7.149, 1.134, 13.186], [2.065, 7.381, 14.596], [0.773, 8.257, 19.28], [4.756, 4.597, 11.859], [4.204, 6.145, 15.909], [0.53, 4.319, 17.367], [2.258, 10.822, 17.998], [3.508, 8.35, 12.078], [9.862, 0.839, 15.191], [2.61, 2.297, 15.083], [2.43, 2.951, 17.353], [4.094, 4.529, 17.787], [1.942, 8.999, 15.419], [0.254, 2.874, 15.365], [9.368, 7.473, 16.255], [2.216, 4.699, 14.962], [0.023, 4.612, 13.945], [3.953, 3.018, 19.538]]}, "notes_on_the_results": {"known_limit": "Where our DFT code holds a lanthanide's 4f shell in the core, it uses pslibrary's PAW files with an added f projector. That projector was set by agreement with VASP, so a repeat in VASP isn't wholly independent. "}, "run_times": ["melt and quench of 2 cells with the learned potential PET-MAD, 64 runs (164 atoms): 3,313 to 5,301 s each on 4 vCPUs (AMD EPYC, Intel Xeon).", "r²SCAN relaxation in our DFT code, 128 runs (164 atoms): 157 to 1,051 s each on 16 vCPUs (AMD EPYC, Intel Xeon).", "HSE06 single point in our DFT code, 4 runs (164 atoms): 526 to 1,251 s each on 16 vCPUs (AMD EPYC, Intel Xeon)."]}